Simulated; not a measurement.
{"formula": "NbCuGa", "space_group": "P2_1/m", "property": "plasma frequency and Fermi velocity", "method": {"name": "r²SCAN", "program": "The DFT code and BoltzTraP2 26.3.1", "known_error": "In our tests on 28 metals, its plasma frequencies missed the measured ones by 13% in the median and were mostly too high, most of all in the magnets Fe and FeSn, at 1.7 and 2.6 times the measured."}, "notes": ["BoltzTraP2 interpolated the bands from 636 irreducible k-points. The sums over the Fermi surface are at 300 K, without spin–orbit coupling. The plasma frequency is Drude's, unscreened. All electrons are taken to have one mean free path λ, which isn't calculated. Correlations that make electrons heavier are left out."], "caution": "The crystal's structure or ground state is in some doubt; see the notes after the results.", "structure": {"cell": {"a": 3.094, "b": 4.015, "c": 7.198, "beta": 92.45}, "sites": [["Nb", "2e", 0.2066, 0.25, 0.1175], ["Cu", "2e", 0.7483, 0.25, 0.4623], ["Ga", "2e", 0.2799, 0.25, 0.7382]], "relaxed_in": "r²SCAN", "starting_structure": "a calculated one from the Alexandria database"}, "values": {"plasma_frequency_eV": 3.89, "rms_fermi_velocity_1e5_m_per_s": 4.63, "resistivity_times_mean_free_path_1e-16_ohm_m2": 16.2, "lowest_plasma_frequency_eV": 3.38, "highest_plasma_frequency_eV": 4.22, "resistivity_times_mean_free_path_along_best_axis_1e-16_ohm_m2": 13.8, "resistivity_times_mean_free_path_along_worst_axis_1e-16_ohm_m2": 21.6}, "ground_state": {"method": "r²SCAN", "program": "dft", "energy_above_hull_meV_per_atom": 101, "magnetic_order": "none"}, "notes_on_the_results": {"notes": ["The plasma frequency is 4.22 eV along b, 4.02 along a and 3.38 normal to the ab plane, with a root mean square of 3.89. On their own k-mesh, these sums have 0.40 states per eV and atom at the Fermi level.", "The resistivity times λ is 13.8 × 10⁻¹⁶ Ω m² along b, 14.9 along a and 21.6 normal to the ab plane, with a harmonic mean of 16.2.", "The remaining notes are on the crystal's structure and ground state.", "Started from a learned potential's guess instead, DFT relaxes the crystal into another form, with space group P4/nmm and 14.86 Å³ per atom, which is 26 meV per atom lower.", "The crystal lies 101 meV per atom above another structure of this formula, one from our own calculations in space group Cmcm."]}, "run_times": {"this_property": ["r²SCAN single point with band energies (6 atoms, 504 k-points, bands at 226 k-points): 28 s on 4 vCPUs (Intel Xeon).", "r²SCAN single point with band energies, 2 runs (6 atoms, 504 k-points): 8 s (bands at 320 k-points) and 12 s (bands at 636 k-points) on 16 vCPUs (Intel Xeon).", "BoltzTraP2, band interpolation and Boltzmann transport, 2 runs (6 atoms, 4 bands): 6 s (226 irreducible k-points) and 6 s (636 irreducible k-points) on 4 vCPUs (AMD EPYC).", "Together these used 8.0 vCPU-minutes."]}}